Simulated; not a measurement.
{"material": "HfO2 with Y on 6.25% of the cation sites and compensating vacancies on 1.56% of the O sites, as a (111) film at -2% biaxial strain", "wanted": "its permittivity, stiffness and piezoelectric constants", "series": ["Fluorite oxides with 2 Y on cation sites and 1 anion vacancy, in a cell of 32 formula units, as a (111) film at -2% strain: the host changes", "HfO2 with 2 X on cation sites and 1 anion vacancy, in a cell of 32 formula units, as a (111) film at -2% strain: the element X changes", "HfO2 with 2 Y on cation sites and 1 anion vacancy, in a cell of 32 formula units, as a (111) film: the strain changes", "HfO2 with 2n Y on cation sites and n anion vacancies, in a cell of 32 formula units, as a (111) film at -2% strain: the number n changes"], "method": "Plane-wave PAW DFT in our DFT code, at 0 K, in a neutral periodic cell of 32 formula units, Hf30Y2O63, with a smooth cutoff centred at 570 eV (510 in HSE06). Structures were searched with the learned potential PET-MAD, and relaxed on the forces of r²SCAN+rVV10. The cations are in one fixed quasi-random arrangement. Vacancies and guest anions are on the lowest sites that a search of each stress-free phase found. The search for the tetragonal phase leans against forms in which Hf and Zr lose their eighth bond, so such a form can lie lower. The film is a bulk cell with no surfaces, whose plane is held at this strain from the same composition's stress-free polar phase (positive is tensile). It can stretch and shear out of that plane. The other phases are clamped to that plane, each in the lowest of the orientations that fit it best. One that wasn't found may last in an orientation that fits less well. Values in r²SCAN, PBEsol and LDA are each relaxed again in that functional, on its own lattice. Gaps are between the last filled and the first empty level on four k-points that include Γ, after a search for lower electronic states, and HSE06's are on the r²SCAN+rVV10 structures. Optical permittivities and Born charges are by perturbation theory, on k-points that our DFT code refines. The ions' harmonic response, the stiffness and the Berry phases are by finite differences on the k-point (¼, ¼, ¼).", "definitions": "Permittivities are relative and at fixed strain, stiffnesses are at fixed field, and piezoelectric constants are the proper ones. All are those of one domain, with no part from moving walls, hopping defects or a change of phase. Axes 1, 2 and 3 are x, y and z, which lie along or near each cell's a, b and c. In the polar phase a is the long axis, and c points along the polarisation as counted from the fluorite structure. The tetragonal phase has a cell like the fluorite's, and its fourfold axis is that of its largest shift, which is usually a. d33f is along the normal of the film, with the plane across it clamped. A mean is a third of the trace. Stiffnesses are the slopes of the stress in the strained state, and C13 is that of σ3. The effective polar frequency is that at which one vibration with all the Born charges' strength would give the ions' part of the permittivity. The shifts are means along axis 3, for a field or a strain along it, and linearity is tested only there. Coordinations are Hoppe's effective ones.", "known_errors": ["Mean errors of r²SCAN+rVV10 against measurements at room temperature, with marks that were set beforehand: monoclinic and polar fluorites' static permittivity, 17% on 4 values (mark 25%); bulk yttria-stabilised zirconia's static permittivity, 21% on 4 values (mark 20%) and 44% on 1 change with doping, which misses; doped tetragonal and cubic films' static permittivity, 41% on 6 values (mark 25%), which misses; yttria-stabilised zirconia's optical permittivity, 9% on 1 value (mark 10%).", "For HfO2 and its alloys alone, the sizes were off by these amounts: static permittivity −31 to +145% (8 values).", "For ZrO2 and its alloys alone, the sizes were off by these amounts: static permittivity −11 to +27% (6 values); optical permittivity +9% (1 value).", "Laboratories differ by up to about half on these permittivities. Stiffnesses, piezoelectric constants, strained films and uncompensated vacancies weren't checked against measurements.", "Against denser k-meshes, in one or two doped cells, the semilocal permittivities, stiffnesses and e33 moved by 0.2% at most, and the shears' e by under 2%, but the one k-point splits tetragonal HfO2's two equal principal values by up to 6%.", "In 16 polar cells VASP, along our DFT code's patterns of shifts, differed on average by 2.9% in the ions' part of ε33, 3.7% in e33 and 0.6% in C33.", "In 3 doped hafnias, the standard deviation between two or three quasi-random arrangements was 0 to 2% in the monoclinic phase's mean static permittivity, 1 to 5% in the polar one's, 18 to 39% in the tetragonal one's and 7 to 43% in e33.", "In 5 doped zirconias, the standard deviation between two or three quasi-random arrangements was 0 to 1% in the monoclinic phase's mean static permittivity, 1 to 10% in the polar one's, 2 to 7% in the tetragonal one's and 3 to 32% in e33."], "doubts": ["Some of these results are doubtful; see the notes after them."], "phases": {"polar orthorhombic (Pca2₁)": {"mean_static_permittivity": {"r²SCAN+rVV10": 20.1, "r²SCAN": 20.6, "PBEsol": 21.3, "LDA": 20.4}, "static_permittivity_normal_to_the_film": {"r²SCAN+rVV10": 21.1, "r²SCAN": 21.8, "PBEsol": 22.4, "LDA": 21.2}, "static_permittivity_11_22_33": {"r²SCAN+rVV10": [17.8, 21.1, 21.4], "r²SCAN": [18.2, 21.8, 21.9], "PBEsol": [18.9, 22.8, 22.3], "LDA": [18.1, 21.8, 21.4]}, "mean_optical_permittivity": {"r²SCAN+rVV10": 4.68, "r²SCAN": 4.65, "PBEsol": 5.08, "LDA": 5.1}, "e33_C_per_m2": {"r²SCAN+rVV10": -1.63, "r²SCAN": -1.41, "PBEsol": -1.54, "LDA": -1.78}, "e31_C_per_m2": {"r²SCAN+rVV10": -0.95, "r²SCAN": -1.09, "PBEsol": -0.91, "LDA": -0.72}, "e32_C_per_m2": {"r²SCAN+rVV10": -1.45, "r²SCAN": -1.4, "PBEsol": -1.39, "LDA": -1.42}, "e15_C_per_m2": {"r²SCAN+rVV10": -0.09, "r²SCAN": -0.13, "PBEsol": -0.09, "LDA": -0.03}, "e24_C_per_m2": {"r²SCAN+rVV10": 0.68, "r²SCAN": 0.69, "PBEsol": 0.73, "LDA": 0.76}, "d33f_pm_per_V": {"r²SCAN+rVV10": -2.88, "r²SCAN": -3.09, "PBEsol": -2.84, "LDA": -2.48}, "C11_C22_C33_GPa": {"r²SCAN+rVV10": [431, 413, 403], "r²SCAN": [415, 413, 410], "PBEsol": [411, 395, 388], "LDA": [443, 414, 398]}, "C23_C13_C12_GPa": {"r²SCAN+rVV10": [142, 144, 182], "r²SCAN": [142, 137, 173], "PBEsol": [140, 141, 176], "LDA": [148, 158, 195]}, "C44_C55_C66_GPa": {"r²SCAN+rVV10": [94, 94, 133], "r²SCAN": [92, 89, 129], "PBEsol": [87, 87, 125], "LDA": [91, 95, 135]}, "gap_eV": {"r²SCAN+rVV10": 3.77, "r²SCAN": 3.86, "PBEsol": 3.37, "LDA": 3.31, "HSE06": 4.88}, "lattice_constants_A": {"r²SCAN+rVV10": [5.194, 5.0, 5.051], "r²SCAN": [5.209, 5.012, 5.067], "PBEsol": [5.191, 4.999, 5.05], "LDA": [5.145, 4.959, 5.005]}, "what_explains_them_in_r²SCAN+rVV10": {"angles_deg": [88.3, 88.5, 88.6], "volume_per_cation_site_A3": 32.76, "density_g_per_cm3": 10.359, "by_element": {"Y": {"coordination": 6.4, "bond_A": 2.238, "bader_charge_e": 2.23, "mean_born_charge_e": 3.97, "shift_against_O_pm_per_MV_per_cm": 0.87, "shift_against_O_pm_per_percent_of_strain": -1.88}, "Hf": {"coordination": 6.7, "bond_A": 2.115, "bader_charge_e": 2.72, "mean_born_charge_e": 5.17, "shift_against_O_pm_per_MV_per_cm": 0.68, "shift_against_O_pm_per_percent_of_strain": -1.12}, "O": {"coordination": 3.4, "bond_A": 2.119, "bader_charge_e": -1.37, "mean_born_charge_e": -2.59}}, "mean_stress_in_the_plane_GPa": -8.2, "anions'_mean_polar_shift_A": 0.281, "vacancies'_and_guest_anions'_sites": [{"what": "anion vacancy", "bonded_sites": ["Hf", "Hf", "Y"], "nearest_dopant_A": 2.0}], "effective_polar_frequency_per_cm": 318, "ions'_part_of_the_permittivity_33": {"linear": 16.8, "between fields of ±1 MV/cm": 16.8}, "with_the_ions_clamped": {"e33_C_per_m2": 0.59, "C33_GPa": 467}, "ions'_part_of_e33_C_per_m2": {"linear": -2.22, "between strains of ±0.5%": -2.23}}}, "tetragonal (P4₂/nmc)": {"orientation": "It has its fourfold axis at about 55° to the film's normal.", "mean_static_permittivity": {"r²SCAN+rVV10": 30.4, "r²SCAN": 30.9, "PBEsol": 30.4, "LDA": 36.1}, "static_permittivity_normal_to_the_film": {"r²SCAN+rVV10": 28.4, "r²SCAN": 26.2, "PBEsol": 27.7, "LDA": 42.3}, "static_permittivity's_principal_values": {"r²SCAN+rVV10": [18.9, 32.2, 40.2], "r²SCAN": [18.2, 30.3, 44.2], "PBEsol": [19.4, 32.1, 39.6], "LDA": [20.3, 34.9, 53.1]}, "mean_optical_permittivity": {"r²SCAN+rVV10": 4.64, "r²SCAN": 4.6, "PBEsol": 5.02, "LDA": 5.12}, "gap_eV": {"r²SCAN+rVV10": 4.93, "r²SCAN": 4.86, "PBEsol": 4.32, "LDA": 4.41, "HSE06": 6.06}, "lattice_constants_A": {"r²SCAN+rVV10": [5.204, 5.066, 5.084], "r²SCAN": [5.239, 5.082, 5.104], "PBEsol": [5.205, 5.068, 5.087], "LDA": [5.11, 5.006, 5.018]}, "share_of_Hf_and_Zr_with_eight_bonds_of_those_that_vacancies_allow": {"r²SCAN+rVV10": 0.38, "r²SCAN": 0.38, "PBEsol": 0.38, "LDA": 0.76}, "what_explains_them_in_r²SCAN+rVV10": {"angles_deg": [87.3, 88.0, 87.8], "volume_per_cation_site_A3": 33.43, "density_g_per_cm3": 10.152, "by_element": {"Y": {"coordination": 7.6, "bond_A": 2.313, "bader_charge_e": 2.26, "mean_born_charge_e": 3.97, "shift_against_O_pm_per_MV_per_cm": 1.2}, "Hf": {"coordination": 6.5, "bond_A": 2.125, "bader_charge_e": 2.73, "mean_born_charge_e": 5.16, "shift_against_O_pm_per_MV_per_cm": 1.42}, "O": {"coordination": 3.3, "bond_A": 2.135, "bader_charge_e": -1.37, "mean_born_charge_e": -2.59}}, "mean_stress_in_the_plane_GPa": -1.4, "anions'_mean_tetragonal_shift_along_a_b_c_A": [0.26, 0.01, 0.04], "vacancies'_and_guest_anions'_sites": [{"what": "anion vacancy", "bonded_sites": ["Hf", "Hf", "Hf", "Hf"], "nearest_dopant_A": 4.0}], "effective_polar_frequency_per_cm": 241, "ions'_part_of_the_permittivity_33": {"linear": 29.3, "between fields of ±1 MV/cm": 33.0}}}, "monoclinic (P2₁/c)": {"not_found": "It distorted past our own limits for counting it as that phase. It ended 0.32 Å rms from the pure monoclinic phase, with 5 atoms over 0.7 Å from its sites, and 41% of the way to the polar phase."}}, "changes": {"from": "HfO2 with Y on 6.25% of the cation sites and compensating vacancies on 1.56% of the O sites, as a (111) film at 0% biaxial strain", "the polar phase's static permittivity normal to the film": {"r²SCAN+rVV10": 0.3, "r²SCAN": 0.3, "PBEsol": 0.3, "LDA": 0.2, "methods_agree_on_the_sign": "too close to tell"}, "the polar phase's e33, in C/m²": {"r²SCAN+rVV10": -0.35, "r²SCAN": -0.26, "PBEsol": -0.34, "LDA": -0.44, "methods_agree_on_the_sign": "yes"}, "the polar phase's d33 with its plane clamped, in pm/V": {"r²SCAN+rVV10": -1.12, "r²SCAN": -1.18, "PBEsol": -1.19, "LDA": -1.13, "methods_agree_on_the_sign": "yes"}, "the tetragonal phase's static permittivity normal to the film, with its fourfold axis at about 55° to the film's normal": {"r²SCAN+rVV10": -10.0, "r²SCAN": -15.0, "PBEsol": -13.0, "LDA": 9.7, "methods_agree_on_the_sign": "no", "note": "In at least one method the other case's tetragonal cell is far from its pure phase."}}, "r²SCAN+rVV10_structure_of_the_polar_phase": {"cell_A": [[10.387, 0.131, 0.158], [0.107, 9.998, 0.158], [0.107, 0.131, 10.1]], "fractional_positions": {"Y": "0.9896 0.9983 0.9959; 0.7631 0.4868 0.7431", "Hf": "0.9843 0.9917 0.5015; 0.0179 0.7561 0.7518; 0.0189 0.7584 0.2509; 0.9842 0.4914 0.9996; 0.9850 0.4918 0.4969; 0.0150 0.2576 0.7501; 0.0185 0.2604 0.2529; 0.7652 0.9847 0.7473; 0.7682 0.9932 0.2534; 0.7417 0.7686 0.0190; 0.7346 0.7608 0.4968; 0.7666 0.4896 0.2498; 0.7331 0.2587 0.0023; 0.7334 0.2562 0.4980; 0.4857 0.9932 0.9958; 0.4834 0.9951 0.4966; 0.5007 0.7642 0.7428; 0.5154 0.7589 0.2492; 0.4862 0.4911 0.0036; 0.4861 0.4882 0.5021; 0.5161 0.2553 0.7528; 0.5164 0.2583 0.2513; 0.2602 0.9907 0.7493; 0.2661 0.9898 0.2473; 0.2335 0.7572 0.9993; 0.2313 0.7579 0.4981; 0.2662 0.4855 0.7492; 0.2675 0.4898 0.2515; 0.2326 0.2623 0.0045; 0.2333 0.2581 0.4996", "O": "0.8628 0.8472 0.8748; 0.8811 0.8474 0.6253; 0.8720 0.8545 0.3779; 0.8779 0.8493 0.1335; 0.9287 0.5926 0.8218; 0.8205 0.5906 0.5540; 0.9366 0.5851 0.3102; 0.8118 0.5860 0.0625; 0.8741 0.3429 0.8789; 0.8830 0.3495 0.6211; 0.8686 0.3545 0.3757; 0.8825 0.3558 0.1271; 0.9297 0.0835 0.7951; 0.8103 0.0813 0.5630; 0.9341 0.0893 0.3192; 0.8106 0.0922 0.0770; 0.6196 0.8601 0.8723; 0.6282 0.8919 0.6246; 0.6166 0.8933 0.3740; 0.6312 0.9023 0.1263; 0.5780 0.6486 0.5880; 0.6860 0.6637 0.3163; 0.5710 0.6591 0.0666; 0.6144 0.3884 0.8778; 0.6270 0.3830 0.6211; 0.6193 0.3961 0.3734; 0.6326 0.3943 0.1270; 0.6775 0.1467 0.8289; 0.5639 0.1558 0.5698; 0.6819 0.1608 0.3218; 0.5603 0.1615 0.0695; 0.3651 0.8551 0.8728; 0.3779 0.8536 0.6196; 0.3680 0.8528 0.3725; 0.3868 0.8535 0.1204; 0.4482 0.5878 0.8208; 0.3229 0.5918 0.5730; 0.4357 0.5886 0.3205; 0.3192 0.5895 0.0717; 0.3690 0.3539 0.8755; 0.3815 0.3504 0.6253; 0.3713 0.3546 0.3776; 0.3810 0.3523 0.1268; 0.4330 0.0815 0.8124; 0.3140 0.0877 0.5685; 0.4334 0.0874 0.3164; 0.3177 0.0868 0.0650; 0.1216 0.8853 0.8677; 0.1316 0.8944 0.6222; 0.1178 0.8954 0.3738; 0.1400 0.8882 0.1280; 0.1886 0.6547 0.8193; 0.0680 0.6570 0.5703; 0.1849 0.6585 0.3226; 0.0633 0.6621 0.0660; 0.1189 0.3944 0.8746; 0.1338 0.3944 0.6260; 0.1204 0.3945 0.3747; 0.1339 0.4034 0.1267; 0.1790 0.1557 0.8274; 0.0652 0.1611 0.5655; 0.1878 0.1610 0.3199; 0.0709 0.1716 0.0786"}}, "notes_on_the_results": {"doubts": ["In every method the tetragonal cell has distorted with the cell's own period, and only 38 to 76% of the Hf and Zr that could have eight bonds keep them. That can halve its permittivity."]}, "run_times": ["one phase's search with PET-MAD, and its r²SCAN+rVV10 relaxations in our DFT code, 3 runs (95 atoms): 756 to 1,658 s each on 4 vCPUs (AMD EPYC).", "one phase's search with PET-MAD, and its r²SCAN+rVV10 relaxations in our DFT code, 3 runs (95 atoms): 1,033 to 1,772 s each on 8 vCPUs (AMD EPYC).", "one phase's r²SCAN+rVV10 relaxations in our DFT code as a clamped film, with starts and steps from PET-MAD, 3 runs (95 atoms): 149 to 547 s each on 8 vCPUs (Intel Xeon).", "r²SCAN+rVV10 relaxations and responses to fields and strains, for 2 phases, in our DFT code (95 atoms): 7,413 s on 16 vCPUs (Intel Xeon).", "the phases relaxed again in r²SCAN, in our DFT code, with steps from PET-MAD (95 atoms): 416 s on 8 vCPUs (Intel Xeon).", "r²SCAN relaxations and responses to fields and strains, for 2 phases, in our DFT code (95 atoms): 1,485 s on 16 vCPUs (AMD EPYC).", "the phases relaxed again in PBEsol, in our DFT code, with steps from PET-MAD (95 atoms): 113 s on 8 vCPUs (Intel Xeon).", "PBEsol relaxations and responses to fields and strains, for 2 phases, in our DFT code (95 atoms): 1,397 s on 16 vCPUs (AMD EPYC).", "the phases relaxed again in LDA, in our DFT code, with steps from PET-MAD (95 atoms): 270 s on 8 vCPUs (Intel Xeon).", "LDA relaxations and responses to fields and strains, for 2 phases, in our DFT code (95 atoms): 964 s on 16 vCPUs (AMD EPYC).", "HSE06 single points in our DFT code, with a search for lower electronic states (95 atoms): 665 s on 16 vCPUs (AMD EPYC)."]}